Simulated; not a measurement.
{"material": "Si₀.₉₃₇₅Ge₀.₀₃₁₂₅Sn₀.₀₃₁₂₅/Ge on Ge(110)", "family": "junctions of silicon, germanium and tin", "design": {"substrate": "Ge", "face": "110", "first": "Si0.9375Ge0.03125Sn0.03125", "second": "Ge"}, "junction": "Si₀.₉₃₇₅Ge₀.₀₃₁₂₅Sn₀.₀₃₁₂₅/Ge on Ge(110)", "substrate": "Ge", "face": "110", "method": "VASP. Each layer is strained to the substrate's lattice and relaxed in r²SCAN+rVV10. Its band edges are HSE06's, plus the shift that spin–orbit coupling gives the valence edge in r²SCAN. A superlattice of the two, relaxed in r²SCAN, lines them up. An alloy's conduction edge is the centre of its lowest unfolded valley. Its valence edge comes from the centre of its cell's three top levels, split again by the standard three-band formula, with its parents' calculated splitting under this strain and the cell's own strength of spin–orbit coupling.", "check_against_measurements": {"summary": "Against 19 measured junctions on (001), the barrier for holes missed by 0.10 eV on average, which passed narrowly. Most were measured by only one laboratory each, 17 have pure silicon as one side, and only three differ in tin, by up to 10%. The four barriers for electrons all join silicon to alloys with at most 35% germanium, so those in germanium-rich or tin alloys are unchecked, as are junctions of germanium with its tin alloys, the (110) face and the gaps.", "properties": {"barrier for holes": {"bar": "met", "least_change_taken_as_resolved": "0.2 eV"}, "barrier for electrons": {"bar": "missed, with only four measured junctions against the six needed, though those were 0.05 eV off on average", "least_change_taken_as_resolved": "0.2 eV"}}}, "limits": "The atoms are at rest and the interfaces abrupt. Each layer is taken as coherent and uniform, whether or not it could be grown so. This method's gaps are mostly too small, by up to about 0.3 eV in cubic III–V compounds, 0.5 in cubic II–VI ones and 0.9 in ZnO, so it can close a narrow gap that is really open. Against the centre of the top levels in cells of 256 atoms, in r²SCAN without spin–orbit coupling, an alloy's valence edge was mostly within 0.04 eV, but up to 0.12 too low in alloys of very unlike anions, whose highest, partly localised level lay up to 0.18 above it. The small cell also mixes the valleys, so the conduction edge can lie 0.3 eV above the cell's lowest level, and is then uncertain by about 0.1.", "definition": "A barrier is the step in energy that a carrier meets in passing from the first layer into the second, as the mean of the superlattice's two interfaces. For electrons it is the second layer's conduction edge less the first's, and for holes the first layer's valence edge less the second's.", "barriers_eV": {"HSE06": {"electrons": 0.406, "holes": -0.4}, "HSE06 with spin–orbit coupling": {"electrons": 0.406, "holes": -0.492}}, "alignment_as_calculated": "of type II, with electrons in the first layer and holes in the second, whose edges lie 0.31 eV apart", "first_layer": {"material": "Si0.9375Ge0.03125Sn0.03125", "cell": "one special quasirandom structure of 32 atoms", "unstrained_a_by_Vegards_law_A": 5.473, "mean_strain_in_plane_percent": 3.23, "strain_along_growth_axis_percent": -1.4, "mean_tensile_stress_in_plane_GPa": 6.5, "mean_bond_lengths_A": {"Si–Ge": 2.434, "Si–Si": 2.399, "Si–Sn": 2.558}, "band_gap_eV": {"HSE06": 0.806, "HSE06 with spin–orbit coupling": 0.802}, "HSE06_valleys_above_conduction_edge_eV": {"X": [0.16, 0.15, 0.0], "Δ": [0.02, 0.01, 0.05], "L": [0.52, 0.5, 0.94, 0.94], "Γ": [1.65]}, "splitting_of_top_two_valence_bands_from_its_parents_under_this_strain_eV": 0.378, "small_cells_own_highest_level_above_the_valence_edge_eV": 0.008, "structure_before_relaxing": {"cell_A": [[7.99, 0.0, 0.0], [0.0, 11.3, 0.0], [0.0, 0.0, 7.594]], "symbols": ["Si", "Si", "Si", "Si", "Si", "Si", "Si", "Si", "Si", "Si", "Si", "Si", "Si", "Ge", "Si", "Si", "Si", "Si", "Si", "Si", "Si", "Si", "Si", "Si", "Si", "Si", "Si", "Si", "Si", "Si", "Si", "Sn"], "positions_A": [[0.0, 0.0, 0.949], [0.0, 1.412, 2.848], [1.998, 2.825, 2.848], [1.998, 4.238, 0.949], [0.0, 0.0, 4.746], [0.0, 1.412, 6.644], [1.998, 2.825, 6.644], [1.998, 4.238, 4.746], [0.0, 5.65, 0.949], [0.0, 7.062, 2.848], [1.998, 8.475, 2.848], [1.998, 9.888, 0.949], [0.0, 5.65, 4.746], [0.0, 7.062, 6.644], [1.998, 8.475, 6.644], [1.998, 9.888, 4.746], [3.995, 0.0, 0.949], [3.995, 1.412, 2.848], [5.993, 2.825, 2.848], [5.993, 4.238, 0.949], [3.995, 0.0, 4.746], [3.995, 1.412, 6.644], [5.993, 2.825, 6.644], [5.993, 4.238, 4.746], [3.995, 5.65, 0.949], [3.995, 7.062, 2.848], [5.993, 8.475, 2.848], [5.993, 9.888, 0.949], [3.995, 5.65, 4.746], [3.995, 7.062, 6.644], [5.993, 8.475, 6.644], [5.993, 9.888, 4.746]]}, "structure_after_relaxing": {"cell_A": [[7.99, 0.0, 0.0], [0.0, 11.3, 0.0], [0.0, 0.0, 7.632]], "symbols": ["Si", "Si", "Si", "Si", "Si", "Si", "Si", "Si", "Si", "Si", "Si", "Si", "Si", "Ge", "Si", "Si", "Si", "Si", "Si", "Si", "Si", "Si", "Si", "Si", "Si", "Si", "Si", "Si", "Si", "Si", "Si", "Sn"], "positions_A": [[0.001, -0.019, 0.954], [0.021, 1.453, 2.841], [2.001, 2.835, 2.839], [2.0, 4.252, 0.957], [0.118, 0.087, 4.77], [0.021, 1.453, 6.699], [1.997, 2.839, 6.7], [2.0, 4.244, 4.766], [0.018, 5.59, 0.978], [0.017, 7.043, 2.844], [1.998, 8.464, 2.859], [2.002, 9.906, 0.958], [0.001, 5.613, 4.747], [0.018, 7.051, 6.696], [2.024, 8.487, 6.68], [2.002, 9.917, 4.766], [3.994, -0.013, 0.959], [3.974, 1.456, 2.841], [5.989, 2.808, 2.862], [5.989, 4.241, 0.958], [3.878, 0.093, 4.766], [3.974, 1.454, 6.699], [5.993, 2.813, 6.678], [5.99, 4.244, 4.766], [3.975, 5.611, 0.955], [3.98, 7.047, 2.844], [5.994, 8.357, 2.757], [5.988, 9.886, 0.959], [3.994, 5.634, 4.769], [3.978, 7.048, 6.696], [5.966, 8.382, 6.783], [5.989, 9.924, 4.765]]}}, "second_layer": {"material": "Ge", "cell": "four atoms", "unstrained_a_by_Vegards_law_A": 5.65, "mean_strain_in_plane_percent": 0.0, "strain_along_growth_axis_percent": -0.0, "mean_tensile_stress_in_plane_GPa": -0.1, "mean_bond_lengths_A": {"Ge–Ge": 2.447}, "band_gap_eV": {"HSE06": 0.812, "HSE06 with spin–orbit coupling": 0.716}, "HSE06_valleys_above_conduction_edge_eV": {"L": [-0.0, -0.0, 0.0, 0.0], "Γ": [0.09], "Δ": [0.24, 0.24, 0.24], "X": [0.44, 0.44, 0.44]}, "r2SCAN_splitting_of_top_two_valence_bands_eV": 0.0, "structure_before_relaxing": {"cell_A": [[3.995, 0.0, 0.0], [0.0, 5.65, 0.0], [0.0, 0.0, 3.995]], "symbols": ["Ge", "Ge", "Ge", "Ge"], "positions_A": [[0.0, 0.0, 0.999], [0.0, 1.412, 2.996], [1.998, 2.825, 2.996], [1.998, 4.238, 0.999]]}, "structure_after_relaxing": {"cell_A": [[3.995, 0.0, 0.0], [0.0, 5.65, 0.0], [0.0, 0.0, 3.995]], "symbols": ["Ge", "Ge", "Ge", "Ge"], "positions_A": [[0.0, 0.0, 0.999], [0.0, 1.412, 2.996], [1.998, 2.825, 2.996], [1.998, 4.238, 0.999]]}}, "superlattice_before_relaxing": {"cell_A": [[7.99, 0.0, 0.0], [0.0, 11.3, 0.0], [0.0, 0.0, 31.244]], "symbols": ["Si", "Si", "Si", "Si", "Si", "Si", "Si", "Si", "Si", "Si", "Si", "Si", "Si", "Ge", "Si", "Si", "Si", "Si", "Si", "Si", "Si", "Si", "Si", "Si", "Si", "Si", "Si", "Si", "Si", "Si", "Si", "Sn", "Si", "Si", "Si", "Si", "Si", "Si", "Si", "Si", "Si", "Si", "Si", "Si", "Si", "Ge", "Si", "Si", "Si", "Si", "Si", "Si", "Si", "Si", "Si", "Si", "Si", "Si", "Si", "Si", "Si", "Si", "Si", "Sn", "Ge", "Ge", "Ge", "Ge", "Ge", "Ge", "Ge", "Ge", "Ge", "Ge", "Ge", "Ge", "Ge", "Ge", "Ge", "Ge", "Ge", "Ge", "Ge", "Ge", "Ge", "Ge", "Ge", "Ge", "Ge", "Ge", "Ge", "Ge", "Ge", "Ge", "Ge", "Ge", "Ge", "Ge", "Ge", "Ge", "Ge", "Ge", "Ge", "Ge", "Ge", "Ge", "Ge", "Ge", "Ge", "Ge", "Ge", "Ge", "Ge", "Ge", "Ge", "Ge", "Ge", "Ge", "Ge", "Ge", "Ge", "Ge", "Ge", "Ge", "Ge", "Ge", "Ge", "Ge"], "positions_A": [[0.001, 11.281, 0.954], [0.021, 1.453, 2.841], [2.001, 2.835, 2.839], [2.0, 4.252, 0.957], [0.118, 0.087, 4.77], [0.021, 1.453, 6.699], [1.997, 2.839, 6.7], [2.0, 4.244, 4.766], [0.018, 5.59, 0.978], [0.017, 7.043, 2.844], [1.998, 8.464, 2.859], [2.002, 9.906, 0.958], [0.001, 5.613, 4.747], [0.018, 7.051, 6.696], [2.024, 8.487, 6.68], [2.002, 9.917, 4.766], [3.994, 11.287, 0.959], [3.974, 1.456, 2.841], [5.989, 2.808, 2.862], [5.989, 4.241, 0.958], [3.878, 0.093, 4.766], [3.974, 1.454, 6.699], [5.993, 2.813, 6.678], [5.99, 4.244, 4.766], [3.975, 5.611, 0.955], [3.98, 7.047, 2.844], [5.994, 8.357, 2.757], [5.988, 9.886, 0.959], [3.994, 5.634, 4.769], [3.978, 7.048, 6.696], [5.966, 8.382, 6.783], [5.989, 9.924, 4.765], [0.001, 11.281, 8.586], [0.021, 1.453, 10.473], [2.001, 2.835, 10.471], [2.0, 4.252, 8.589], [0.118, 0.087, 12.402], [0.021, 1.453, 14.331], [1.997, 2.839, 14.332], [2.0, 4.244, 12.398], [0.018, 5.59, 8.61], [0.017, 7.043, 10.476], [1.998, 8.464, 10.491], [2.002, 9.906, 8.59], [0.001, 5.613, 12.379], [0.018, 7.051, 14.328], [2.024, 8.487, 14.312], [2.002, 9.917, 12.398], [3.994, 11.287, 8.591], [3.974, 1.456, 10.473], [5.989, 2.808, 10.494], [5.989, 4.241, 8.589], [3.878, 0.093, 12.397], [3.974, 1.454, 14.331], [5.993, 2.813, 14.31], [5.99, 4.244, 12.398], [3.975, 5.611, 8.587], [3.98, 7.047, 10.476], [5.994, 8.357, 10.389], [5.988, 9.886, 8.591], [3.994, 5.634, 12.401], [3.978, 7.048, 14.328], [5.966, 8.382, 14.415], [5.989, 9.924, 12.397], [7.99, 0.0, 16.263], [7.99, 1.412, 18.26], [1.998, 2.825, 18.26], [1.998, 4.238, 16.263], [7.99, 0.0, 20.258], [7.99, 1.412, 22.255], [1.998, 2.825, 22.255], [1.998, 4.238, 20.258], [7.99, 0.0, 24.253], [7.99, 1.412, 26.251], [1.998, 2.825, 26.251], [1.998, 4.238, 24.253], [7.99, 0.0, 28.248], [7.99, 1.412, 30.246], [1.998, 2.825, 30.246], [1.998, 4.238, 28.248], [7.99, 5.65, 16.263], [7.99, 7.062, 18.26], [1.998, 8.475, 18.26], [1.998, 9.888, 16.263], [7.99, 5.65, 20.258], [7.99, 7.062, 22.255], [1.998, 8.475, 22.255], [1.998, 9.888, 20.258], [7.99, 5.65, 24.253], [7.99, 7.062, 26.251], [1.998, 8.475, 26.251], [1.998, 9.888, 24.253], [7.99, 5.65, 28.248], [7.99, 7.062, 30.246], [1.998, 8.475, 30.246], [1.998, 9.888, 28.248], [3.995, 0.0, 16.263], [3.995, 1.412, 18.26], [5.993, 2.825, 18.26], [5.993, 4.238, 16.263], [3.995, 0.0, 20.258], [3.995, 1.412, 22.255], [5.993, 2.825, 22.255], [5.993, 4.238, 20.258], [3.995, 0.0, 24.253], [3.995, 1.412, 26.251], [5.993, 2.825, 26.251], [5.993, 4.238, 24.253], [3.995, 0.0, 28.248], [3.995, 1.412, 30.246], [5.993, 2.825, 30.246], [5.993, 4.238, 28.248], [3.995, 5.65, 16.263], [3.995, 7.062, 18.26], [5.993, 8.475, 18.26], [5.993, 9.888, 16.263], [3.995, 5.65, 20.258], [3.995, 7.062, 22.255], [5.993, 8.475, 22.255], [5.993, 9.888, 20.258], [3.995, 5.65, 24.253], [3.995, 7.062, 26.251], [5.993, 8.475, 26.251], [5.993, 9.888, 24.253], [3.995, 5.65, 28.248], [3.995, 7.062, 30.246], [5.993, 8.475, 30.246], [5.993, 9.888, 28.248]]}, "superlattice_after_relaxing": {"cell_A": [[7.99, 0.0, 0.0], [0.0, 11.3, 0.0], [0.0, 0.0, 31.244]], "symbols": ["Si", "Si", "Si", "Si", "Si", "Si", "Si", "Si", "Si", "Si", "Si", "Si", "Si", "Ge", "Si", "Si", "Si", "Si", "Si", "Si", "Si", "Si", "Si", "Si", "Si", "Si", "Si", "Si", "Si", "Si", "Si", "Sn", "Si", "Si", "Si", "Si", "Si", "Si", "Si", "Si", "Si", "Si", "Si", "Si", "Si", "Ge", "Si", "Si", "Si", "Si", "Si", "Si", "Si", "Si", "Si", "Si", "Si", "Si", "Si", "Si", "Si", "Si", "Si", "Sn", "Ge", "Ge", "Ge", "Ge", "Ge", "Ge", "Ge", "Ge", "Ge", "Ge", "Ge", "Ge", "Ge", "Ge", "Ge", "Ge", "Ge", "Ge", "Ge", "Ge", "Ge", "Ge", "Ge", "Ge", "Ge", "Ge", "Ge", "Ge", "Ge", "Ge", "Ge", "Ge", "Ge", "Ge", "Ge", "Ge", "Ge", "Ge", "Ge", "Ge", "Ge", "Ge", "Ge", "Ge", "Ge", "Ge", "Ge", "Ge", "Ge", "Ge", "Ge", "Ge", "Ge", "Ge", "Ge", "Ge", "Ge", "Ge", "Ge", "Ge", "Ge", "Ge", "Ge", "Ge"], "positions_A": [[0.0, 11.265, 1.01], [0.025, 1.47, 2.855], [2.0, 2.85, 2.836], [1.997, 4.271, 0.956], [0.12, 0.092, 4.771], [0.021, 1.459, 6.696], [1.998, 2.844, 6.695], [2.001, 4.253, 4.765], [0.01, 5.606, 0.97], [0.02, 7.048, 2.841], [1.999, 8.459, 2.875], [1.997, 9.917, 1.004], [0.0, 5.616, 4.742], [0.018, 7.059, 6.686], [2.026, 8.493, 6.678], [2.004, 9.924, 4.769], [3.995, 11.263, 1.007], [3.971, 1.472, 2.846], [5.991, 2.812, 2.875], [5.994, 4.267, 0.999], [3.877, 0.101, 4.763], [3.975, 1.46, 6.695], [5.994, 2.817, 6.676], [5.99, 4.25, 4.772], [3.985, 5.605, 0.978], [3.977, 7.05, 2.851], [5.994, 8.346, 2.73], [5.994, 9.906, 0.962], [3.996, 5.638, 4.773], [3.98, 7.057, 6.692], [5.966, 8.392, 6.769], [5.989, 9.929, 4.738], [0.002, 11.287, 8.578], [0.021, 1.458, 10.46], [2.001, 2.839, 10.459], [2.001, 4.259, 8.581], [0.12, 0.087, 12.382], [0.024, 1.485, 14.278], [1.997, 2.846, 14.294], [2.001, 4.259, 12.377], [0.018, 5.597, 8.6], [0.016, 7.053, 10.463], [1.999, 8.469, 10.476], [2.002, 9.913, 8.582], [0.0, 5.615, 12.357], [0.021, 7.064, 14.29], [2.025, 8.472, 14.262], [2.003, 9.925, 12.375], [3.994, 11.292, 8.582], [3.975, 1.462, 10.459], [5.99, 2.812, 10.478], [5.99, 4.249, 8.581], [3.876, 0.094, 12.377], [3.97, 1.486, 14.279], [5.993, 2.805, 14.254], [5.99, 4.256, 12.371], [3.977, 5.618, 8.579], [3.981, 7.056, 10.463], [5.994, 8.368, 10.387], [5.989, 9.894, 8.583], [3.995, 5.636, 12.378], [3.975, 7.061, 14.287], [5.965, 8.36, 14.41], [5.989, 9.932, 12.407], [7.99, 0.016, 16.203], [7.985, 1.392, 18.24], [1.999, 2.804, 18.26], [2.001, 4.213, 16.263], [7.988, -0.005, 20.254], [7.991, 1.407, 22.257], [1.997, 2.822, 22.259], [1.996, 4.227, 20.254], [7.989, -0.004, 24.262], [7.991, 1.406, 26.267], [1.997, 2.823, 26.265], [1.997, 4.229, 24.262], [7.988, -0.001, 28.271], [7.986, 1.383, 30.299], [1.998, 2.816, 30.286], [1.997, 4.222, 28.274], [8.0, 5.629, 16.272], [7.986, 7.06, 18.259], [1.997, 8.481, 18.238], [2.003, 9.879, 16.215], [7.991, 5.648, 20.259], [7.991, 7.053, 22.264], [1.997, 8.47, 22.257], [1.997, 9.879, 20.251], [7.991, 5.643, 24.264], [7.991, 7.052, 26.266], [1.997, 8.471, 26.268], [1.997, 9.88, 24.262], [7.991, 5.649, 28.274], [7.986, 7.051, 30.287], [1.997, 8.49, 30.3], [1.998, 9.878, 28.275], [3.994, 0.026, 16.211], [3.999, 1.393, 18.249], [5.99, 2.821, 18.24], [5.986, 4.213, 16.218], [3.996, -0.008, 20.258], [3.994, 1.406, 22.258], [5.992, 2.822, 22.255], [5.993, 4.23, 20.248], [3.995, -0.004, 24.263], [3.994, 1.407, 26.267], [5.992, 2.823, 26.269], [5.992, 4.23, 24.262], [3.997, -0.001, 28.27], [3.999, 1.382, 30.298], [5.993, 2.832, 30.303], [5.993, 4.225, 28.28], [3.982, 5.652, 16.238], [3.998, 7.06, 18.248], [5.992, 8.488, 18.28], [5.987, 9.872, 16.264], [3.993, 5.647, 20.25], [3.994, 7.053, 22.258], [5.992, 8.466, 22.27], [5.993, 9.88, 20.28], [3.993, 5.644, 24.262], [3.994, 7.052, 26.266], [5.992, 8.466, 26.255], [5.992, 9.88, 24.262], [3.994, 5.649, 28.276], [3.999, 7.051, 30.292], [5.993, 8.499, 30.259], [5.992, 9.878, 28.245]]}, "run_times": ["r²SCAN+rVV10 relaxation of a strained layer in VASP, 2 runs (4 to 32 atoms): 65 to 1,271 s each on 16 vCPUs (AMD EPYC, Intel Xeon).", "r²SCAN and HSE06 levels of a strained layer in VASP, 2 runs (4 to 32 atoms): 246 to 772 s each on 16 vCPUs (AMD EPYC, Intel Xeon).", "r²SCAN levels of a strained layer, without and with spin–orbit coupling, in VASP, 2 runs (4 to 32 atoms): 62 to 253 s each on 16 vCPUs (AMD EPYC, Intel Xeon).", "r²SCAN relaxation of the superlattice in VASP (128 atoms): 1,417 s on 60 vCPUs (AMD EPYC)."]}